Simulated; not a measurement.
{"series": "Adsorption of H2S on α-Al₂O₃(0001), beyond DFT", "what_changes": "how the surface is ended", "about": "These values are gathered from the members' own records, and the series may have further members that aren't given here. A pair of members is compared in the methods that have both. The methods disagree on it if two put it in opposite orders, each by more than any stated margin, and it's otherwise too close to tell if one is within that margin. Signs are counted likewise. A percentage is null where the mean size is within the margin. Agreement between methods doesn't show that they're right.", "quantities": [{"quantity": "adsorption energy, in eV", "methods_and_checks": ["Plane-wave PAW DFT, with one adsorbate in a periodic slab's cell. A learned potential proposed the poses, r²SCAN+rVV10 relaxed the best, and the other functionals took its lowest structure, which they relaxed again on metals and left as it was elsewhere, so another form may be lower in them. Each value is for the lowest structure found in which the adsorbate stays whole, counted from the clean slab and the free adsorbate, and is negative for binding. A member that reacted in every start, or in effect in its lowest structure, is missing. Reactions weren't searched for and no barrier was calculated, so a member with no remark on a lower product may be only metastable too. Members can also differ in their cell, as each one's coverage shows, and unlike surfaces in their slab's thickness and in how fully they're ended. The methods beyond DFT are single points on r²SCAN+rVV10's structures. The RPA takes the whole slab and PBEsol's orbitals, and rSE adds renormalised single excitations. A CCSD(T)-corrected value is RPA+rSE's on the slab, or failing that r²SCAN+rVV10's, plus CCSD(T)'s difference from it on a capped cluster."], "members": [{"member": "bare α-Al₂O₃(0001)", "note": "0.7 per nm²; S bonded to the surface's Al at 2.44 Å, hydrogen-bonded; the search also met a lower product of a reaction, at -1.61 eV in r²SCAN+rVV10; in r²SCAN+rVV10 its class is unchecked against measurements; in RPA+rSE its class passed our check against measurements", "RPA+rSE": -0.96, "RPA": -0.82, "r²SCAN+rVV10": -1.02, "rev-vdW-DF2": -0.93, "RPBE-D3": -0.93, "HSE06-D3": -1.08, "ωB97M-V": -0.93}, {"member": "fluorinated α-Al₂O₃(0001), with 15.3 bridging F per nm²", "note": "0.7 per nm²; no bond to the surface; in r²SCAN+rVV10 its class is unchecked against measurements; in RPA+rSE its class is unchecked against measurements", "RPA+rSE": -0.13, "RPA": -0.1, "r²SCAN+rVV10": -0.15, "rev-vdW-DF2": -0.14, "RPBE-D3": -0.17, "HSE06-D3": -0.2, "ωB97M-V": -0.16}, {"member": "hydroxylated α-Al₂O₃(0001), with 15.3 bridging OH per nm²", "note": "0.7 per nm²; hydrogen-bonded; in r²SCAN+rVV10 its class is unchecked against measurements; in RPA+rSE its class is unchecked against measurements", "RPA+rSE": -0.37, "RPA": -0.26, "r²SCAN+rVV10": -0.44, "rev-vdW-DF2": -0.4, "RPBE-D3": -0.47, "HSE06-D3": -0.47, "ωB97M-V": -0.38}], "agreement": {"margin": 0.05, "all methods": {"on_each_member's_sign": {"agree": 3, "disagree": 0}, "on_each_pair's_order": {"agree": 3, "disagree": 0}}, "RPA against RPA+rSE": {"on_each_member's_sign": {"agree": 3, "disagree": 0}, "on_each_pair's_order": {"agree": 3, "disagree": 0}, "mean_difference": 0.0933, "mean_absolute_difference_as_percent_of_the_mean_size": 19.2, "mean_absolute_difference_in_changes_between_members_as_percent_of_their_mean_size": 13.3}, "r²SCAN+rVV10 against RPA+rSE": {"on_each_member's_sign": {"agree": 3, "disagree": 0}, "on_each_pair's_order": {"agree": 3, "disagree": 0}, "mean_difference": -0.05, "mean_absolute_difference_as_percent_of_the_mean_size": 10.3, "mean_absolute_difference_in_changes_between_members_as_percent_of_their_mean_size": 6.0}, "rev-vdW-DF2 against RPA+rSE": {"on_each_member's_sign": {"agree": 3, "disagree": 0}, "on_each_pair's_order": {"agree": 3, "disagree": 0}, "mean_difference": -0.00333, "mean_absolute_difference_as_percent_of_the_mean_size": 4.8, "mean_absolute_difference_in_changes_between_members_as_percent_of_their_mean_size": 7.2}, "RPBE-D3 against RPA+rSE": {"on_each_member's_sign": {"agree": 3, "disagree": 0}, "on_each_pair's_order": {"agree": 3, "disagree": 0}, "mean_difference": -0.0367, "mean_absolute_difference_as_percent_of_the_mean_size": 11.6, "mean_absolute_difference_in_changes_between_members_as_percent_of_their_mean_size": 15.7}, "HSE06-D3 against RPA+rSE": {"on_each_member's_sign": {"agree": 3, "disagree": 0}, "on_each_pair's_order": {"agree": 3, "disagree": 0}, "mean_difference": -0.0967, "mean_absolute_difference_as_percent_of_the_mean_size": 19.9, "mean_absolute_difference_in_changes_between_members_as_percent_of_their_mean_size": 6.0}, "ωB97M-V against RPA+rSE": {"on_each_member's_sign": {"agree": 3, "disagree": 0}, "on_each_pair's_order": {"agree": 3, "disagree": 0}, "mean_difference": -0.00333, "mean_absolute_difference_as_percent_of_the_mean_size": 4.8, "mean_absolute_difference_in_changes_between_members_as_percent_of_their_mean_size": 7.2}}}]}